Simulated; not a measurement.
{"formula": "BaCd2P2", "space_group": "P-3m1", "property": "band gap", "method": {"name": "HSE06, without phonons or spin–orbit coupling, but for the values that name the coupling", "program": "dft", "known_error": "In our tests on 150 semiconductors to which it gave 1 to 4 eV, HSE06 missed the measured gap by 0.3 eV on average, and was up to about 1 eV too narrow in ionic ones."}, "structure": {"cell": {"a": 4.401, "c": 7.554}, "sites": [["Ba", "1a", 0, 0, 0], ["Cd", "2d", "1/3", "2/3", 0.3696], ["P", "2d", "1/3", "2/3", 0.7335]], "relaxed_in": "r²SCAN+rVV10", "starting_structure": "a calculated one from the Materials Project"}, "values": {"band_gap_eV": 1.54, "gap_type": "direct", "valence_top_at": "Γ", "conduction_bottom_at": "Γ", "least_direct_gap_eV": 1.54, "band_gap_with_spin_orbit_eV": 1.52}, "measured": ["The measured band gap is 1.51 eV, extrapolated with Varshni's formula, for 0 K, by photoluminescence, taken here to be of the form with space group P-3m1 (Kassa et al., arXiv:2506.20829, 2025).", "A measured gap includes the effects of vibrations and of spin–orbit coupling, which usually narrow it, and an optical one is lower again by the exciton's binding. Where the gap is indirect, a value that isn't said to be direct or indirect may be the lowest direct gap.", "Measured: band gap 1.46 eV (powder, photoluminescence)."], "ground_state": {"method": "r²SCAN+rVV10", "program": "dft", "energy_above_hull_meV_per_atom": 0, "band_gap_eV": 1.14, "magnetic_order": "none"}, "notes_on_the_results": {"notes": ["The gap with spin–orbit coupling is HSE06's, less the 0.02 eV that the coupling takes from the gap in r²SCAN on this structure."]}, "run_times": {"this_property": ["HSE06 single point (5 atoms, 144 k-points): 8 s on 16 vCPUs (AMD EPYC).", "r²SCAN single point, 2 runs (5 atoms): 5 s (75 k-points) and 7 s (375 k-points) on 4 vCPUs (AMD EPYC).", "r²SCAN single point with band energies, 4 runs (5 atoms, 75 k-points): from 4 s (bands at 20 k-points) to 7 s (bands at 69 k-points) on 4 vCPUs (AMD EPYC), summing to 21 s.", "r²SCAN+SOC single point with band energies (5 atoms, 75 k-points, with a search for the band edges over many further k-points): 5 s on 16 vCPUs (AMD EPYC).", "Together these used 5.7 vCPU-minutes.", "Of these, the runs added for a study of the band edges with spin–orbit coupling (methods run: r²SCAN, r²SCAN+SOC) used 3.5 vCPU-minutes.", "A calculation may also rest on runs that weren't added for it."]}}